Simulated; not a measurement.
{"formula": "YNi6Zn6", "space_group": "Immm", "property": "relaxed structure and formation energy", "method": {"name": "r²SCAN", "program": "dft", "known_error": "On alloys and other crystals with few anions or none in our tests, it missed measured formation enthalpies by 0.05 eV per atom and volumes by 1.5% on average. Its competing phases and elements may have used any of our builds. Put on one zero, their energies agreed within 0.13 meV per atom in nine of ten, but about one magnetic run in fifty ended in another state."}, "notes": ["A learned potential took the relaxation's first steps, and DFT finished it. No distortion of lower symmetry was looked for, except any that an order of spins or orbitals brings, so the crystal may be unstable against one.", "The hull is built from a list of measured and predicted phases of these elements, in the same method. Most of those were relaxed by a learned potential and then loosely by DFT, which in a few left the potential's cell as it was.", "In our tests the cohesive energies of 22 transition metals missed by 0.4 eV per atom on average, and a compound carries its elements' errors in proportion.", "The states at the Fermi level are averaged over about 0.1 eV.", "A label such as Ni1 counts that element's sites, in the structure's order.", "The formation energy is relative to hcp Y (ferromagnetic in r²SCAN, unlike the real metal; the moments lower that metal by about 40 meV per Y atom), ferromagnetic fcc Ni and hcp Zn.", "Our list of phases has no other structure of this formula, so none was compared."], "values": {"formation_energy_eV_per_atom": -0.289, "energy_above_hull_meV_per_atom": 31, "cohesive_energy_eV_per_atom": 3.43, "band_gap_eV": 0.0, "states_at_fermi_level_per_eV_per_atom": 0.48, "unenhanced_sommerfeld_coefficient_mJ_per_K2_per_mol_of_atoms": 1.13, "density_g_per_cm3": 8.11, "volume_Å3_per_atom": 13.13, "magnetic_order": "none", "dimensions_of_bonding": 3, "is_polar": false, "nearest_neighbours_Å": {"Ni–Zn": 2.42, "Ni–Ni": 2.45, "Zn–Zn": 2.54, "Y–Zn": 2.82}, "neighbours": {"Y": "8 Zn (2 at 2.82, 2 at 2.98 and 4 at 3.00 Å) and 12 Ni (4 at 3.09 and 8 at 3.20 Å)", "Ni1": "4 Ni at 2.46 Å, 6 Zn (2 at 2.55, 2 at 2.57 and 2 at 2.61 Å) and 2 Y at 3.09 Å [distorted icosahedron]", "Ni2": "6 Zn (2 at 2.42, 2 at 2.54 and 2 at 2.57 Å), 4 Ni (2 at 2.45 and 2 at 2.46 Å) and 2 Y at 3.20 Å [icosahedron]", "Zn1": "6 Ni (4 at 2.57 and 2 at 2.61 Å), 7 Zn (1 at 2.58, 2 at 2.83 and 4 at 3.04 Å) and 1 Y at 2.82 Å", "Zn2": "7 Zn (1 at 2.54, 2 at 2.75 and 4 at 3.04 Å), 6 Ni (4 at 2.54 and 2 at 2.55 Å) and 1 Y at 2.98 Å", "Zn3": "6 Ni (4 at 2.42 and 2 at 2.57 Å), 4 Zn (2 at 2.75 and 2 at 2.83 Å) and 2 Y at 3.00 Å [distorted icosahedron]"}, "lowest_mixture_of_other_formulas": [{"formula": "NiZn", "space_group": "P4/mmm", "share_of_atoms": 0.538, "formation_energy_eV_per_atom": -0.254, "structure_is_from": "the Materials Project"}, {"formula": "YNi3Zn2", "space_group": "Cmmm", "share_of_atoms": 0.231, "formation_energy_eV_per_atom": -0.386, "structure_is_by_analogy": true}, {"formula": "YNi2Zn3", "space_group": "P6/mmm", "share_of_atoms": 0.231, "formation_energy_eV_per_atom": -0.407, "structure_is_by_analogy": true}], "energy_above_that_mixture_meV_per_atom": 31}, "structure": {"cell": {"a": 4.892, "b": 8.209, "c": 8.503}, "sites": [["Y", "2a", 0, 0, 0], ["Ni", "4h", 0, 0.2693, 0.5], ["Ni", "8k", 0.25, 0.25, 0.25], ["Zn", "4g", 0, 0.3429, 0], ["Zn", "4i", 0, 0, 0.3509], ["Zn", "4j", 0.5, 0, 0.2036]], "relaxed_in": "r²SCAN", "before_relaxation": {"source": "a calculated one from the Alexandria database", "space_group": "Immm", "cell": {"a": 4.951, "b": 8.333, "c": 8.62}, "sites": [["Y", "2a", 0, 0, 0], ["Ni", "4h", 0, 0.2699, 0.5], ["Ni", "8k", 0.25, 0.25, 0.25], ["Zn", "4g", 0, 0.3427, 0], ["Zn", "4i", 0, 0, 0.3504], ["Zn", "4j", 0.5, 0, 0.2012]]}}, "notes_on_the_results": {"notes": ["The relaxed crystal is itself among the listed phases, one from Alexandria.", "No lower state came from starting with parallel or opposed spins."]}, "run_times": {"relaxation_and_ground_state": ["The learned potential PET-OMat, first guess at the structure, which DFT may not use (13 atoms): 7 s on 4 vCPUs (Intel Xeon).", "r²SCAN single point, 6 runs (13 atoms): from 7 s (180 k-points, light settings) to 13 s (180 k-points, spin-polarised, light settings) on 4 vCPUs (AMD EPYC), summing to 65 s.", "r²SCAN single point, 5 runs: from 14 s (13 atoms, 540 k-points) to 22 s (26 atoms, 90 k-points, spin-polarised, light settings) on 16 vCPUs (AMD EPYC), summing to 91 s.", "r²SCAN relaxation (13 atoms, 256 k-points, 6 steps): 15 s on 16 vCPUs (AMD EPYC).", "r²SCAN single point with band energies (13 atoms, 256 k-points, bands at 228 k-points): 21 s on 16 vCPUs (AMD EPYC).", "Together these used 39 vCPU-minutes."]}}